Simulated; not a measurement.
{"formula": "Sr3Pd6In2", "space_group": "Im-3m", "property": "Bader charges", "method": {"name": "r²SCAN, with Bader's analysis of the density", "program": "our DFT code", "known_error": "In our tests on over 100 crystals, our DFT code's and VASP's mean charges of an element differed by 0.01 e in the median, and by about 0.3 e at most, in perchlorates, where our DFT code's match a calculation with all the electrons."}, "notes": ["A Bader charge is not an oxidation state: in a salt it's usually smaller, and in an alloy it also counts how the atoms share the space.", "Our own script averages the atoms' charges, and gives any maximum of the density on a bond between two like atoms of a non-metal or metalloid to those atoms.", "Electrons between the atoms, as in an electride, count as an atom's unless the density has a maximum there."], "structure": {"cell": {"a": 9.968}, "sites": [["Sr", "12e", 0.3052, 0, 0], ["Pd", "24h", 0, 0.3281, 0.3281], ["In", "8c", 0.25, 0.25, 0.25]], "relaxed_in": "r²SCAN", "starting_structure": "a calculated one from the Alexandria database"}, "values": {"mean_charges_e": {"Sr": 1.29, "Pd": -0.69, "In": 0.2}, "mean_basin_volumes_Å3": {"Sr": 20.9, "Pd": 22.2, "In": 24.1}, "electrons_outside_the_atoms_per_formula_unit": 0.14}, "ground_state": {"method": "r²SCAN", "program": "our DFT code", "energy_above_hull_meV_per_atom": 29, "magnetic_order": "none"}, "notes_on_the_results": {"notes": ["The density has maxima away from the nuclei, whose 0.14 electrons per formula unit belong to no atom."]}, "run_times": {"this_property": ["Our DFT code, r²SCAN single point with Bader charges (22 atoms, 6×6×6 k-mesh): 55 s on 4 vCPUs (Intel Xeon)."]}}